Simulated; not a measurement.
{"property": "core-level binding energies and their shifts (XPS)", "surface": "aminated monoclinic HfO₂(001), with 3.8 bridging NH₂ and 3.8 bridging OH per nm²", "species": "AsH3 (arsine), adsorbed whole. Its As is bonded to 1 Hf of the surface.", "structure_from": "r²SCAN+rVV10 in our DFT code relaxed it, after a search with a learned potential. It's the lowest structure found in which the adsorbate stays whole, and its reactions, which may lead lower, weren't searched for. In that functional it lies at -0.45 eV from the clean slab and the free adsorbate.", "series": ["Core levels after adsorption of the hydrides of Ge, As, Se and Br on aminated monoclinic HfO₂(001), with 3.8 bridging NH₂ and 3.8 bridging OH per nm², changing the element", "Core levels after adsorption of the hydrides of group 15 on aminated monoclinic HfO₂(001), with 3.8 bridging NH₂ and 3.8 bridging OH per nm², changing the element", "Core levels after adsorption of AsH3 on monoclinic HfO₂(001), changing how the surface is ended"], "slab": "The slab was cut from the bulk crystal, with 4 trilayers, of which the lowest is held. NH₃ was split on it, at places that were sought with the learned potential PET-MAD and ranked in r²SCAN+rVV10. Its back has the same ending, which is held too. Here its cell has 27 H, 8 N, 64 O, 32 Hf and As in all, on 1.06 nm², which makes 0.95 of the added species per nm². The clean face is metastable, as a rearranged form of a slab of 128 atoms lies about 0.5 eV lower in r²SCAN+rVV10.", "definition": "A binding energy is the energy that takes one electron out of that atom's core shell, with the other electrons relaxed and the nuclei held, as in the main line of an X-ray photoelectron spectrum (XPS). It counts from the clean face's vacuum level, with the substrate's own lines held where they are on the clean face, as spectra are aligned in practice. A measured spectrum counts from the sample's Fermi level, and so lies several eV lower, so it's the distances between the lines here, the substrate's included, that compare with one. A shift is this line less the other, so that a positive one is a higher binding energy. Its initial-state part is the change in the depth of the shell's Kohn–Sham level without a hole, and its final-state part is the rest, which is negative where the hole is better screened. Satellites, multiplets and vibrations are left out.", "method": "Plane-wave PAW DFT in VASP 6.6.1, in r²SCAN, HSE06 and PBEsol, all on that one structure, with a cutoff of 450 eV, real-space projectors, Gaussian smearing of 0.05 eV, the Γ point, and the Coulomb kernel cut off across the vacuum. The PAW files are H, N_GW, O, Hf_sv_GW and As_GW. Each energy is the difference of two self-consistent total energies, with and without the hole (ΔSCF). The hole is spherical and has no spin, and the rest of the core is frozen. The runs have no spin. The electron leaves the slab. Our own classical correction turns the thin slab, with a hole in every cell, into a thick solid with one hole. It treats the hole as a charge in a layered dielectric (after Komsa and Pasquarello, Phys. Rev. Lett. 110, 095505, 2013), whose permittivity is the slab's own answer to a field in r²SCAN. With a hole the bands' fillings are held, with few or no empty bands, so VASP's warnings of too few bands and of their order are expected. The energy is minimised until a step gains under 3 meV, or for at most 16 steps (twice, if those still gain over 30), in PBEsol from the ground state's orbitals, and then in each other functional from the last one's. That aims at the state which grows out of the ground state, though where the hole pulls an empty level down, electrons can drift into it. Charges are Bader's, from critic2, and count the hole's own. They're only a rough guide to a shift, since a hole makes its atom's basin swell, and the border between two atoms of one element moves easily. So a species' gain of Bader electrons overstates what the hole draws from the slab, most of all where its atom is bonded to the surface. A bond here is a distance within about 0.4 Å of the sum of two covalent radii.", "scale": "The calculation gives only differences, so each functional is made to match one measured line of each element, which no shift depends on: As 3d5/2 at 41.7 eV from the Fermi level in arsenic (as given by the X-Ray Data Booklet), with HSE06 made to match r²SCAN on AsH3 gas instead; Hf 4f7/2 at 14.2 eV from the Fermi level in hafnium (as given by the X-Ray Data Booklet), with HSE06 made to match r²SCAN on HfCl4 gas instead; O 1s at 539.9 eV in H2O gas (as given by Ozaki et al., 2016). ", "known_errors": "Our lab check was on OH, water and small molecules on oxides, half of them on TiO₂. r²SCAN missed 14 measured shifts between two lines of one element in one sample by 0.30 eV on average, or 11% of their mean size (HSE06 by 0.31 eV and PBEsol by 0.29 eV), and by 1.1 at most, and had the right sign in 14 of the 14 of 0.2 eV or more. It missed 4 distances between lines of unlike elements by 0.34 eV on average, or 0.16% (HSE06 by 0.26 eV and PBEsol by 0.53 eV), and by 0.5 at most. That met our own marks. It had no case like this one, with such a species on this sort of substrate, so these values' errors may be larger. A transition metal's own line in a compound is less sure: r²SCAN missed 6 measured shifts of Ti, Cr, Fe and Co between gases by 0.45 eV on average, or 18% (HSE06 by 0.30 eV). The scale of As and Hf is set in a metallic crystal, and carries over to other materials less well. On such scales r²SCAN's binding energies of gases were off from measurements by -0.1 to +0.1 eV for Sn, -1.2 to -0.3 eV for Ti, -1.1 to -0.3 eV for Cr, +0.3 to +0.4 eV for Fe and +0.2 to +0.9 eV for Co (at most 0.3%), and no other element was tested. A distance between such a line and another element's has that error too, and shifts between like compounds should be surer. On the molecules by which we chose the PAW files, r²SCAN's shifts differed on average from those of all-electron PySCF, whose whole core relaxes, by 0.07 eV for As (3%; 3 molecules; 0.03 eV in the final-state part alone), 0.04 eV for Hf (2%; 3 molecules; 0.25 eV in the final-state part alone) and 0.03 eV for O (2%; 8 molecules; 0.05 eV in the final-state part alone). In tests on a few insulators and semiconductors, a line moved by 0.03 eV on average and 0.16 at most with the holes twice as far apart, at the same coverage (21 holes, in PBEsol); by 0.03 eV on average and 0.10 at most with a thicker slab (9 holes, in PBEsol); by 0.01 eV on average and 0.08 at most with a finer k-mesh (15 holes, in PBEsol); by 0.03 eV on average and 0.13 at most with a cutoff of 600 eV and exact projectors (9 holes, in r²SCAN). Between our thin slabs of one compound, the distance of the substrate's own lines from each other varies by up to about 0.4 eV (0.7 in SrTiO₃). No shift of a surface species from a free molecule was checked against measurements, and such a one also has the error of the face's vacuum level. The lines are for this coverage, and include the field of the species in the other cells. In three PBEsol tests outside metals, a quarter of the coverage moved a line by 0.14 to 0.37 eV, or 14 to 27% of the species' change to the vacuum level. A line also depends on its structure: bonds 0.02 Å shorter moved one molecule's Hf 4f by 0.22 eV.", "substrate": {"about": "Its own lines are of a hole on one atom near the clean slab's middle, which is only 5 Å under its outermost atoms, moved by their initial-state shifts to the mean of that element's atoms there.", "binding_energy_eV": {"Hf 4f7/2": {"r²SCAN": 20.8, "HSE06": 20.77, "PBEsol": 20.41}, "O 1s": {"r²SCAN": 534.71, "HSE06": 534.7, "PBEsol": 534.81}}, "standard_deviation_of_those_atoms'_levels_in_r²SCAN_eV": {"Hf": 0.02, "O": 0.16}, "electronic_permittivity_in_the_slab's_middle_in_r²SCAN": 4.3, "change_of_the_vacuum_level_from_the_clean_face's_in_r²SCAN_eV": -0.22}, "lines": [{"line": "As 3d5/2", "atom": "As1", "which_is": "As in AsH3, bonded to 3 H, and to Hf of the surface", "atoms_like_it_with_itself": 1, "bond_lengths_ang": {"H": [1.51, 1.51, 1.51], "surface Hf": [3.16]}, "height_over_the_clean_face's_outermost_heavy_atom_ang": 1.6, "binding_energy_eV": {"r²SCAN": 47.85, "HSE06": 47.91, "PBEsol": 47.71}, "shifts": [{"from": "free AsH3's As bonded to 3 H", "eV": {"r²SCAN": -1.09, "HSE06": -1.04, "PBEsol": -1.19}, "initial-state_part_in_r²SCAN_eV": 0.47, "final-state_part_in_r²SCAN_eV": -1.56}], "in_r²SCAN": {"bader_charge_without_and_with_the_hole_e": [0.72, 0.57], "species'_gain_of_bader_electrons_with_the_hole": 0.19, "correction_for_the_hole's_images_already_included_eV": 3.5}}, {"line": "Hf 4f7/2", "atom": "Hf2", "which_is": "surface Hf bonded to 5 O and N, and to As of the species", "atoms_like_it_with_itself": 1, "bond_lengths_ang": {"O": [1.99, 2.06, 2.07, 2.15, 2.22], "N": [2.21], "species As": [3.16]}, "height_over_the_clean_face's_outermost_heavy_atom_ang": -1.3, "binding_energy_eV": {"r²SCAN": 20.58, "HSE06": 20.54, "PBEsol": 20.21}, "shifts": [{"from": "the substrate's own line", "eV": {"r²SCAN": -0.22, "HSE06": -0.23, "PBEsol": -0.21}, "initial-state_part_in_r²SCAN_eV": -0.32, "final-state_part_in_r²SCAN_eV": 0.1}], "in_r²SCAN": {"bader_charge_without_and_with_the_hole_e": [2.57, 2.69], "correction_for_the_hole's_images_already_included_eV": 3.05}}], "agreement_of_the_functionals": {"shifts_whose_sign_they_agree_on": 2, "shifts_whose_sign_they_disagree_on": 0, "their_mean_span": "0.09 eV, or 13% of the shifts' mean size"}, "clean_face's_top_atoms'_binding_energies_in_r²SCAN_eV": ["Hf bonded to 5 O and N, 1.3 Å deep: 20.60", "Hf bonded to 6 O and N, 1.6 Å deep: 20.81"], "structure": {"about": "In Å, with z along the outward normal. The atoms with lines are numbered, and the rest of the species and the slab's nearest atoms follow.", "cell_ang": [[10.179, 0.0, 0.0], [0.0, 10.368, 0.0], [0.0, 0.0, 25.0]], "atoms": ["As1 0.00 0.00 0.00", "Hf2 -1.09 -0.81 -2.86", "H 0.97 -0.93 0.69", "H 0.65 1.26 0.54", "H -1.03 -0.06 1.11", "O -2.60 0.16 -2.01", "O 0.12 0.77 -3.40", "O -1.64 -2.28 -4.21", "O 0.79 -1.82 -2.53", "N -1.86 -2.41 -1.55", "O -2.13 0.23 -4.52", "H 2.70 -2.13 -0.78", "H 1.40 -1.10 -2.22", "H -3.70 -1.06 -2.18", "H -1.16 2.07 -1.32", "H -1.22 -3.13 -1.23", "H -2.42 -2.14 -0.75", "H 2.72 3.07 -0.77", "O 2.55 0.16 -2.00", "Hf -3.18 1.71 -3.17", "Hf -3.16 -3.47 -3.15", "Hf -0.55 1.35 -5.42", "O -4.33 -1.79 -2.46", "Hf -2.77 -1.28 -5.86", "N 3.23 -2.43 -1.59"]}, "run_times": ["the ground state of a slab in VASP, in PBEsol and then r²SCAN and then HSE06, with its answer to a field (132 atoms): 1,993 s on 16 vCPUs (AMD EPYC).", "a core hole of a slab in VASP, in PBEsol and then r²SCAN and then HSE06, 2 runs (132 atoms): 1,367 to 1,812 s each on 16 vCPUs (AMD EPYC, Intel Xeon)."]}